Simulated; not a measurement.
{"formula": "LiBeP", "space_group": "P4/nmm", "property": "band gap under pressure", "method": {"name": "r²SCAN, from cells of slightly less and more volume with the shape and atoms relaxed, at 0 K", "program": "dft", "known_error": "In our tests of r²SCAN on nine mostly stiff crystals without moments, the gap's dE/d ln V was on average 1.0 eV from the measured one and its dE/dP 7 meV per GPa, though a soft crystal's error per GPa can be many times that."}, "notes": ["The remaining notes are on the crystal's structure and ground state.", "The gap in r²SCAN is typically 20 to 30% too narrow, by our tests."], "caution": "Some of these results are doubtful; see the notes after them.", "values": {"gap_slope_with_pressure_meV_per_GPa": -10.0, "gap_slope_with_log_volume_eV": 0.64, "least_direct_gap_slope_with_log_volume_eV": -0.44, "hydrostatic_bulk_modulus_GPa": 63.7}, "structure": {"origin_choice": 2, "cell": {"a": 3.608, "c": 6.003}, "sites": [["Li", "2c", 0.25, 0.25, 0.3535], ["Be", "2a", 0.75, 0.25, 0], ["P", "2c", 0.25, 0.25, 0.783]], "relaxed_in": "r²SCAN", "starting_structure": "a measured one from the Crystallography Open Database"}, "ground_state": {"method": "r²SCAN", "program": "dft", "energy_above_hull_meV_per_atom": 0, "band_gap_eV": 1.52, "magnetic_order": "none"}, "notes_on_the_results": {"notes": ["With 2% less and more volume (steps of 0.02 in ln V), and the shape and atoms relaxed, the pressure changes by +1.32 and −1.23 GPa, which is a bulk modulus of 63.7 GPa. Each 1% of volume changes a by 0.29% and c by 0.42%.", "The r²SCAN gap changes by −13 meV when squeezed and by +13 meV when stretched, so dE/d ln V is 0.64 eV and dE/dP is −10.0 meV per GPa.", "The least direct gap changes by +9 meV when squeezed and by −9 meV when stretched, so its dE/d ln V is −0.44 eV and its dE/dP is 6.9 meV per GPa.", "A slope of under 1 eV in the volume is within the method's error, so even its sign is unsure."]}, "run_times": {"this_property": ["r²SCAN relaxation in a fixed cell, 5 runs (6 atoms, 486 k-points): from 7 s (1 step) to 11 s (3 steps) on 4 vCPUs (AMD EPYC), summing to 42 s.", "r²SCAN single point with band energies, 3 runs (6 atoms, 128 k-points): from 3 s to 5 s (both of those: bands at 49 k-points) on 4 vCPUs (AMD EPYC), summing to 13 s.", "Together these used 3.7 vCPU-minutes."]}}